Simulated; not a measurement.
{"formula": "Zr3Zn3O", "space_group": "Fd-3m", "property": "Bader charges", "method": {"name": "r²SCAN, with Bader's analysis of the density", "program": "our DFT code", "known_error": "In our tests on over 100 crystals, our DFT code's and VASP's mean charges of an element differed by 0.01 e in the median, and by about 0.3 e at most, in perchlorates, where our DFT code's match a calculation with all the electrons."}, "notes": ["Sites are numbered by element in the order of the structure's list, and are given only where an element's atoms differ by 0.05 e or more.", "A Bader charge is not an oxidation state: in a salt it's usually smaller, and in an alloy it also counts how the atoms share the space.", "Our own script averages the atoms' charges, and gives any maximum of the density on a bond between two like atoms of a non-metal or metalloid to those atoms.", "Electrons between the atoms, as in an electride, count as an atom's unless the density has a maximum there."], "caution": "The crystal's structure or ground state is in some doubt; see the notes after the results.", "structure": {"origin_choice": 2, "cell": {"a": 12.08}, "sites": [["Zr", "48f", 0.4379, 0.125, 0.125], ["Zn", "16c", 0, 0, 0], ["Zn", "32e", 0.206, 0.206, 0.206], ["O", "16d", 0.5, 0.5, 0.5]], "relaxed_in": "r²SCAN", "starting_structure": "a calculated one from the Alexandria database"}, "values": {"mean_charges_e": {"Zr": 1.17, "Zn": -0.66, "O": -1.51}, "charges_of_unlike_sites_e": {"Zn1": -0.51, "Zn2": -0.74}, "mean_basin_volumes_Å3": {"Zr": 16.2, "Zn": 17.1, "O": 10.3}}, "ground_state": {"method": "r²SCAN", "program": "our DFT code", "energy_above_hull_meV_per_atom": 14, "magnetic_order": "ferromagnetic", "kind_of_order_is_decided_in_this_method": false}, "notes_on_the_results": {"notes": ["The remaining notes are on the crystal's structure and ground state.", "DFT often gives a metal weak moments that the real one lacks, so this one's may not be real."]}, "run_times": {"this_property": ["Our DFT code, r²SCAN single point with Bader charges (28 atoms, 6×6×6 k-mesh, spin-polarised): 54 s on 16 vCPUs (AMD EPYC)."]}}